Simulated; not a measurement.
{"material": "amorphous Al₆₆La₃₄ oxide", "family": "amorphous high-κ oxides", "design": {"base": "Al", "second": "La", "second_percent": 34, "third": null, "third_percent": 0, "fourth": null, "fourth_percent": 0, "nitrogen": 0}, "nominal_atomic_percent": {"Al": 26.4, "La": 13.6, "O": 60.0}, "method": "One cell of this glass, which learned potentials quenched from the melt and DFT then relaxed. One cell's values scatter about the glass's. Springs kept the hot anions from pairing. So fast a quench leaves more disorder than a real glass has, and the composition may really crystallise or unmix. VASP then calculated the cells in r²SCAN+rVV10 at one k-point, without spin. A cell counts as relaxed if no force is over 0.15 eV/Å. A learned potential proposes how the ions follow a strain or a field, and directions in which it slides are pinned. That can leave one cell's modulus a fifth too high. The moduli are Voigt's averages, an upper bound. Neighbours are counted within 1.32 times the cation's usual distance to its three nearest anions, and their means are over the cations. The mean bond length averages each kind of bond's median. The formation energy is from the elements' crystals and molecules, whose runs had their own cutoff and k-meshes, with no correction. The electrons' responses are plain r²SCAN's. The spectrum is of independent electrons on a finer mesh, with the empty bands raised by HSE06's shift. Tauc's line is fitted where α is 30,000 to 200,000 per cm, and no gap is given where it ends well below the cells' lowest transitions. The index is at 633 nm, from ε∞ in a finite field, with that spectrum's dispersion.", "check_against_measurements": {"summary": "Against measurements on dense films and bulk glasses of oxides and oxynitrides, this method's mean error, and its root-mean-square error in a change, were: density 1% low and 5% (45 cases); Young's modulus 18% low and 21% (29 cases); index 1% high and 3% (34 cases); dielectric constant κ 3% low and 37% (76 cases); Tauc gap 13% low and 23% (31 cases, and 1 with no value). Over amorphous materials of all sorts, they were 1% high and 2% for 50 bond lengths, and 1% high and 13% for 53 coordination numbers. No formation energy or thermal conductivity was compared.", "properties": {"density": {"bar": "met", "least_change_taken_as_resolved": "12%"}, "Young's modulus": {"bar": "missed, with an error in a change of 21% (23% among films), against a bar of 11% and 64% for predicting no change", "least_change_taken_as_resolved": "26%"}, "refractive index": {"bar": "missed, with an error in a change of 4.1% among films, against a bar of 3.5% and 19% for predicting no change", "least_change_taken_as_resolved": "7%"}, "dielectric constant κ": {"bar": "missed, with an error in a change of 37% (45% among films), against a bar of 15% and 90% for predicting no change", "least_change_taken_as_resolved": "57%"}, "Tauc gap": {"bar": "missed, with an error in a change of 23%, against a bar of 9% and 39% for predicting no change", "least_change_taken_as_resolved": "26%"}, "mean bond length": {"bar": "missed, with an error in a change of 2.7% among films, against a bar of 2% and 22% for predicting no change", "least_change_taken_as_resolved": "4%"}, "mean coordination number": {"bar": "missed, with an error in a change of 13% (15% among films), against a bar of 10% and 69% for predicting no change", "least_change_taken_as_resolved": "17%"}}}, "atoms_in_the_cell": {"Al": 27, "La": 13, "O": 60}, "density_g_per_cm3": 4.377, "youngs_modulus_gpa": 116.551, "mean_coordination": 5.35, "mean_bond_length_angstrom": 2.125, "formation_energy_ev_per_atom": -3.412, "static_dielectric_constant": 12.381, "refractive_index": 1.811, "tauc_gap_ev": 5.838, "bulk_modulus_gpa": 93.403, "shear_modulus_gpa": 45.104, "electronic_dielectric_constant": 3.214, "hse06_gap_between_levels_at_gamma_ev": 5.3, "failures": [], "structure_from_the_learned_potential": {"cubic_cell_side_angstrom": 10.969, "positions_angstrom": {"Al": [[0.524, 0.728, 6.134], [10.138, 0.703, 0.52], [7.711, 7.748, 3.435], [8.625, 5.445, 6.409], [10.561, 1.538, 3.61], [0.984, 3.107, 0.669], [1.84, 5.742, 9.384], [4.92, 0.003, 10.661], [5.244, 8.988, 1.547], [3.692, 0.425, 2.013], [0.852, 6.577, 1.179], [4.917, 3.481, 3.244], [0.494, 8.678, 10.253], [6.154, 5.697, 4.965], [9.58, 9.53, 7.904], [7.812, 0.67, 9.467], [3.796, 5.82, 1.046], [6.968, 6.126, 9.111], [4.455, 3.758, 6.598], [7.681, 2.912, 4.659], [5.026, 0.834, 8.135], [10.481, 7.457, 4.592], [8.997, 2.402, 7.227], [2.042, 2.639, 3.556], [3.522, 6.291, 6.726], [8.94, 10.026, 4.923], [2.072, 6.037, 3.763]], "La": [[6.522, 8.548, 7.02], [4.499, 3.184, 10.232], [6.824, 5.35, 1.257], [1.506, 0.688, 9.136], [2.043, 8.952, 6.731], [5.248, 0.733, 4.924], [8.186, 8.565, 10.721], [3.805, 8.102, 9.673], [9.899, 4.626, 2.827], [0.752, 4.177, 6.553], [0.582, 9.591, 2.669], [7.198, 0.447, 2.103], [9.47, 4.156, 9.913]], "O": [[8.074, 10.102, 8.678], [8.484, 0.329, 0.091], [10.695, 2.196, 10.794], [0.99, 1.951, 4.78], [3.756, 9.874, 0.721], [9.95, 0.498, 2.263], [0.413, 4.846, 0.842], [10.744, 2.057, 7.066], [2.944, 4.496, 7.026], [0.649, 4.578, 8.923], [2.346, 2.53, 10.748], [1.958, 4.331, 4.045], [8.848, 9.075, 6.38], [3.354, 5.447, 10.321], [3.655, 2.122, 3.052], [9.247, 8.572, 3.849], [6.934, 8.593, 2.145], [1.446, 7.084, 10.504], [10.777, 8.041, 0.975], [2.69, 6.736, 5.214], [8.548, 3.898, 1.135], [2.204, 0.341, 6.658], [4.552, 4.25, 1.461], [4.675, 2.486, 7.766], [10.047, 6.084, 5.577], [0.245, 10.422, 10.913], [8.251, 6.269, 10.368], [4.775, 3.062, 5.065], [4.853, 1.288, 0.888], [7.617, 4.649, 5.15], [7.455, 10.705, 4.309], [10.933, 10.495, 7.453], [4.99, 10.396, 2.864], [1.826, 9.301, 9.166], [0.391, 6.616, 3.237], [8.329, 6.27, 2.747], [6.213, 7.713, 9.275], [8.593, 2.074, 8.873], [5.483, 10.709, 6.902], [4.249, 7.96, 7.172], [5.477, 5.169, 3.485], [3.854, 0.101, 9.23], [2.474, 6.38, 2.046], [10.33, 0.143, 4.797], [2.094, 0.137, 2.659], [6.517, 2.479, 3.338], [10.071, 8.427, 9.179], [0.683, 8.683, 4.918], [7.666, 6.349, 7.514], [9.303, 4.149, 7.335], [2.298, 6.733, 8.016], [5.145, 5.44, 6.403], [6.759, 7.348, 4.861], [9.287, 2.696, 3.972], [0.694, 2.61, 2.367], [6.168, 9.84, 0.19], [6.239, 4.706, 9.8], [4.815, 7.278, 0.988], [6.108, 1.01, 9.538], [7.698, 1.994, 6.13]]}}, "structure_relaxed_by_dft": {"cubic_cell_side_angstrom": 10.985, "positions_angstrom": {"Al": [[0.528, 0.728, 6.143], [10.159, 0.703, 0.53], [7.721, 7.756, 3.438], [8.633, 5.447, 6.416], [10.587, 1.54, 3.623], [0.993, 3.108, 0.672], [1.84, 5.751, 9.406], [4.941, 0.01, 10.677], [5.268, 9.002, 1.544], [3.71, 0.431, 2.023], [0.848, 6.589, 1.186], [4.924, 3.485, 3.243], [0.499, 8.693, 10.268], [6.15, 5.711, 4.97], [9.589, 9.548, 7.915], [7.82, 0.662, 9.487], [3.805, 5.824, 1.051], [6.986, 6.146, 9.127], [4.45, 3.761, 6.596], [7.713, 2.93, 4.67], [5.028, 0.84, 8.145], [10.483, 7.46, 4.589], [9.015, 2.395, 7.235], [2.043, 2.66, 3.57], [3.518, 6.3, 6.735], [8.952, 10.045, 4.927], [2.064, 6.052, 3.766]], "La": [[6.527, 8.551, 7.029], [4.52, 3.19, 10.244], [6.833, 5.373, 1.264], [1.511, 0.682, 9.161], [2.025, 8.961, 6.753], [5.298, 0.749, 4.945], [8.222, 8.577, 10.747], [3.824, 8.101, 9.693], [9.927, 4.626, 2.816], [0.738, 4.191, 6.557], [0.574, 9.6, 2.685], [7.204, 0.479, 2.092], [9.475, 4.14, 9.924]], "O": [[8.088, 10.109, 8.7], [8.504, 0.334, 0.094], [10.714, 2.2, 10.821], [1.008, 1.938, 4.786], [3.791, 9.889, 0.708], [9.962, 0.507, 2.274], [0.418, 4.848, 0.844], [10.769, 2.069, 7.071], [2.938, 4.497, 7.038], [0.637, 4.595, 8.941], [2.358, 2.531, 10.762], [1.893, 4.35, 4.056], [8.853, 9.102, 6.391], [3.357, 5.454, 10.341], [3.647, 2.138, 3.03], [9.25, 8.582, 3.861], [6.957, 8.58, 2.124], [1.448, 7.098, 10.526], [10.789, 8.063, 0.969], [2.686, 6.745, 5.219], [8.54, 3.905, 1.134], [2.205, 0.321, 6.674], [4.576, 4.254, 1.453], [4.693, 2.495, 7.768], [10.054, 6.073, 5.562], [0.238, 10.437, 10.918], [8.266, 6.28, 10.388], [4.746, 3.059, 5.058], [4.891, 1.291, 0.902], [7.607, 4.659, 5.168], [7.473, 10.725, 4.296], [10.939, 10.525, 7.473], [5.008, 10.413, 2.873], [1.835, 9.311, 9.193], [0.388, 6.648, 3.218], [8.344, 6.267, 2.775], [6.23, 7.733, 9.285], [8.621, 2.054, 8.884], [5.484, 10.721, 6.913], [4.251, 7.968, 7.183], [5.464, 5.178, 3.493], [3.858, 0.131, 9.258], [2.475, 6.366, 2.047], [10.343, 0.148, 4.813], [2.116, 0.093, 2.658], [6.54, 2.503, 3.354], [10.099, 8.443, 9.182], [0.664, 8.687, 4.936], [7.678, 6.354, 7.525], [9.305, 4.144, 7.335], [2.307, 6.741, 8.039], [5.135, 5.444, 6.403], [6.757, 7.364, 4.864], [9.335, 2.726, 4.011], [0.699, 2.601, 2.37], [6.199, 9.868, 0.193], [6.243, 4.729, 9.817], [4.819, 7.288, 0.992], [6.118, 1.014, 9.549], [7.716, 1.992, 6.131]]}}, "run_times": ["melt and quench on the learned potential PET-MAD-S 1.6 (with VASP's single points, to correct its pressure), 6 runs (100 atoms): 3,684 to 6,560 s each on 4 vCPUs (AMD EPYC, Intel Xeon).", "r²SCAN+rVV10 relaxation in VASP, 6 runs (100 atoms): 450 to 1,632 s each on 16 vCPUs (AMD EPYC).", "r²SCAN response to a field in VASP, 4 runs (100 atoms): 1,449 to 2,441 s each on 16 vCPUs (AMD EPYC).", "r²SCAN+rVV10 force constants in VASP, 4 runs (100 atoms): 585 to 1,030 s each on 16 vCPUs (AMD EPYC).", "r²SCAN+rVV10 elastic constants in VASP, 6 runs (100 atoms): 993 to 2,954 s each on 16 vCPUs (AMD EPYC, Intel Xeon).", "HSE06 levels in VASP, 4 runs (100 atoms): 184 to 316 s each on 16 vCPUs (AMD EPYC).", "r²SCAN optical spectrum in VASP, 4 runs (100 atoms): 812 to 1,065 s each on 16 vCPUs (AMD EPYC, Intel Xeon)."]}